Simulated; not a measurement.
{"formula": "In2O3", "space_group": "Ia-3", "property": "a dopant's or impurity's charge states, levels and formation energy", "of": {"defect": "W on In's site", "site": ["In", "24d", 0.2839, 0, 0.25]}, "series": ["Guests on In's site in In2O3 (Ia-3)", "W on In's site in different crystals"], "results": {"r²SCAN": {"method": {"name": "r²SCAN supercell at one k-point, searched from several starting structures in PBEsol, corrected for its size, and set against HSE06's band edges, with the energies of the states that are stable or nearly so from a larger supercell of 160 atoms", "program": "VASP 6.6.1 for the supercells and the alignment of the band edges, and our DFT code for the host's permittivities, gap in HSE06 and competing phases, with our own scripts for the search, the relaxations and the size correction", "known_error": "As it's run here, against 33 measured levels of 4d and 5d metals on a site (21 in Si or Ge), this method was 0.18 eV off on average, or 14% of the gap (35% at worst), and mostly too high, where guessing mid-gap is 26% off. Any that it didn't find in the gap (5) count as at its edge. That passed our mark. The tests of the method as it's run here weren't blind: the calculation, and our rules for which values count, were refined after results on those cases had been seen, though nothing was fitted to them. Formation energies were checked only for 8 interstitial 3d metals in Si, and were 0.43 eV (16%) from measured ones on average, and mostly too low.", "formation_energies": "They are VASP's, all lowered by 0.35 eV, which is our DFT code's difference from it on single points at a charge of +3, each with its own elements. That is because VASP's PAW files here are lighter. At a charge of +2 the shifted energy still lies about 0.14 eV below our DFT code's. The codes' difference can change with the guest's valence and bonds, so at another charge most of that shift may not apply."}, "values": {"host_band_gap_in_HSE06_eV": 2.6, "stable_charges": [3, 2, 1], "further_charges_may_be_stable": true, "transition_levels": [{"charges": "+3/+2", "rests_on": "the carrier's orbital in the distorted cell without it, which avoids self-interaction", "above_valence_band_eV": 2.01, "below_conduction_band_eV": 0.6, "kind": "electron localised at the defect"}, {"charges": "+2/+1", "above_valence_band_eV": null, "below_conduction_band_eV": null}], "formation_energy_with_fermi_level_at_valence_band_top_eV": {"+3": -7.71, "+2": -5.7, "+1": null}, "formation_energy_with_fermi_level_in_mid_gap_eV": -3.8, "growth_for_these_energies": {"favours_the_defect": "most", "chemical_potentials_from_elements_at_0_K_eV": {"W": -0.2, "In": -0.02}, "in_equilibrium_with": ["solid InO from Alexandria", "solid W₁₈O₄₉ from the Materials Project"]}, "unpaired_electrons": {"+3": 0, "+2": 1}}, "bader_charges": {"method": "Bader's partition of r²SCAN's density in our DFT code, on VASP's structures and spins, in units of e. They are usually much smaller than formal charges.", "by_the_cell's_charge": {"+3": {"guest": 3.12, "atom_that_it_replaces": 1.95, "nearest_neighbours": [{"element": "O", "count": 6, "mean_charge": -1.22, "in_the_perfect_crystal": -1.3}]}}}, "second_code": {"method": "Our DFT code repeated the stable states in r²SCAN as single points on VASP's structures and spins, with its own PAW files and its own energies of the elements. It then searched each for a lower electronic state, with the spin free and the atoms held. The structures, the band edges, any change in a larger supercell and any hydrogen-like estimate are taken from the first calculation, so those aren't checked. For a localised carrier only the closed shell at its structure was repeated, since its energy is taken from that.", "levels_above_valence_band": {"(+3/+2)": {"VASP_eV": 2.01, "dft_eV": 2.15, "difference_as_percent_of_the_gap": 5.3}}, "formation_energy_from_the_elements_in_mid_gap": {"VASP_eV": -3.62, "dft_eV": -3.98, "difference_as_percent": -9.7}, "search_by_charge": {"+3": "It found no state more than 0.05 eV lower."}}}, "HSE06": {"method": {"name": "HSE06 supercell at one k-point, with the atoms relaxed from where r²SCAN left them after a search in PBEsol, and corrected for its size, with r²SCAN's changes of energy in a larger supercell of 160 atoms", "program": "Our DFT code, after the semilocal runs in VASP 6.6.1, with our own scripts for the search, the relaxations and the size correction", "known_error": "As it's run here, against 33 measured levels of 4d and 5d metals on a site (21 in Si or Ge), this method was 0.12 eV off on average, or 10% of the gap (32% at worst), and mostly too high, where guessing mid-gap is 26% off. Any that it didn't find in the gap (6) count as at its edge. That passed our mark. The tests of the method as it's run here weren't blind: the calculation, and our rules for which values count, were refined after results on those cases had been seen, though nothing was fitted to them."}, "values": {"host_band_gap_eV": 2.61, "stable_charges": null, "transition_levels": [{"charges": "+3/+2", "above_valence_band_eV": 2.41, "below_conduction_band_eV": 0.19}, {"charges": "+2/+1", "above_valence_band_eV": null, "below_conduction_band_eV": null}, {"charges": "+1/0", "above_valence_band_eV": null, "below_conduction_band_eV": null}], "capture_of_a_carrier": {"charge_before": 2, "captures": "hole", "zero_phonon_line_eV": 2.41, "relaxation_energy_eV": 0.96, "mean_phonon_energy_meV": 74, "huang_rhys_factor": 13.0, "classical_barrier_to_nonradiative_capture_eV": 0.54, "emission_peak_if_radiative_eV": 1.45, "emission_width_at_300_K_eV": 0.67}}}, "DD-RSH-CAM": {"method": {"name": "DD-RSH-CAM supercell at one k-point, with the atoms relaxed from where r²SCAN left them after a search in PBEsol, and corrected for its size, with r²SCAN's changes of energy in a larger supercell of 160 atoms", "program": "Our DFT code, after the semilocal runs in VASP 6.6.1, with our own scripts for the search, the relaxations and the size correction", "known_error": "As it's run here, against 31 measured levels of 4d and 5d metals on a site (21 in Si or Ge), this method was 0.17 eV off on average, or 13% of the gap (32% at worst), and mostly too high, where guessing mid-gap is 25% off. Any that it didn't find in the gap (6) count as at its edge. That passed our mark. It gave no value for 2 more. The tests of the method as it's run here weren't blind: the calculation, and our rules for which values count, were refined after results on those cases had been seen, though nothing was fitted to them."}, "values": {"host_band_gap_eV": 3.68, "stable_charges": null, "transition_levels": [{"charges": "+3/+2", "above_valence_band_eV": 3.14, "below_conduction_band_eV": 0.53}, {"charges": "+2/+1", "above_valence_band_eV": null, "below_conduction_band_eV": null}, {"charges": "+1/0", "above_valence_band_eV": null, "below_conduction_band_eV": null}], "capture_of_a_carrier": {"charge_before": 2, "captures": "hole", "zero_phonon_line_eV": 3.14, "relaxation_energy_eV": 1.1, "mean_phonon_energy_meV": 76, "huang_rhys_factor": 14.5, "classical_barrier_to_nonradiative_capture_eV": 0.94, "emission_peak_if_radiative_eV": 2.04, "emission_width_at_300_K_eV": 0.72}}}}, "formation_energy_from_the_elements_in_mid_gap": {"about": "The guest comes from its element at 0 K, and any atom that it replaces returns to its own, so no compound limits their chemical potentials. The Fermi level is in the middle of HSE06's gap, and each method has its own lowest charge there. The elements have r²SCAN's structures and magnetic orders in each method, but for weak moments and moves worth under 0.05 eV, and any change that r²SCAN found in a larger supercell is added in each. Unless it's noted otherwise, the r²SCAN and rev-vdW-DF2 values are VASP's, shifted by our DFT code's difference from it on single points in r²SCAN. The HSE06 value comes from the same code and supercells as its levels, with no dispersion forces. The rev-vdW-DF2 value comes from single points in VASP on r²SCAN's structures and spins, at each charge within 0.5 eV of the lowest in r²SCAN. HSE06's and rev-vdW-DF2's formation energies haven't been checked against measurements. HSE06's value rests on elemental W, and a hybrid is poorly suited to a metal with partly filled d bands. The shift of VASP's values is 0.35 eV downwards.", "r²SCAN": {"program": "VASP, shifted towards our DFT code", "charge": 3, "energy_eV": -3.98}, "HSE06": {"program": "our DFT code", "charge": 3, "energy_eV": -3.91, "by_charge_with_fermi_level_at_valence_band_top_eV": {"+3": -7.81, "+2": -5.4}}, "rev-vdW-DF2": {"program": "VASP, shifted towards our DFT code", "charge": 3, "energy_eV": -4.19}, "agreement": {"on_the_sign": "they agree", "spread_eV": 0.28, "spread_as_percent_of_the_mean_size": 7}}, "explaining_quantities": {"about": "These are for the first supercell, and the charges that came out stable, except those whose energy is only an estimate. Each functional relaxes from the last one's structure, and stops once it's predicted to gain under 8 meV more (16 in r²SCAN, after its first step), so distances may be a few hundredths of an Å off its own minimum, or still the last one's. One k-point can split bonds that should be equal, by as much as 6% for a soft centre in a narrow gap, and so a splitting of that size doesn't show a real distortion. A guest's move off its site may be false too. Orbitals are Kohn–Sham ones at the supercell's one k-point, which misses the band edges, and count from that functional's own valence-band top with no correction for the cell's charge, so they aren't transition levels. The nearest atoms needn't all be bonded.", "host_band_edges_on_r²SCAN's_structure_with_the_mean_potentials_aligned": {"r²SCAN": {"valence_band_top_eV": 0.0, "conduction_band_bottom_eV": 1.66}, "HSE06": {"valence_band_top_eV": -0.75, "conduction_band_bottom_eV": 1.85}}, "host_static_permittivity_in_r²SCAN_principal_values": [10.5, 10.5, 10.5], "r²SCAN": {"moments_and_shares": "within VASP's atomic spheres", "nearest_atoms_of_the_replaced_atom_Å": {"O": [2.14, 2.14, 2.21, 2.21, 2.23, 2.23]}, "by_charge": {"+3": {"nearest_atoms_Å": {"O": [1.88, 1.88, 1.88, 1.89, 2.1, 2.1]}, "guest_off_its_site_Å": 0.03, "largest_move_of_a_host_atom_Å": 0.35, "the_cell's_moment_μB": 0, "highest_filled_orbital": {"eV": -0.11, "percent_on_the_guest": 0}, "lowest_empty_orbital": {"eV": 2.44, "percent_on_the_guest": 9}}, "+2": {"nearest_atoms_Å": {"O": [1.92, 1.94, 1.97, 1.97, 2.09, 2.1]}, "guest_off_its_site_Å": 0.04, "largest_move_of_a_host_atom_Å": 0.25, "percent_of_the_trapped_carrier_on_the_guest": 71}}}, "HSE06": {"moments_and_shares": "Hirshfeld's and Voronoi's, in our DFT code", "nearest_atoms_of_the_replaced_atom_Å": {"O": [2.14, 2.14, 2.2, 2.21, 2.22, 2.23]}, "by_charge": {"+3": {"is_settled": false, "nearest_atoms_Å": {"O": [1.86, 1.86, 1.87, 1.87, 2.1, 2.1]}, "guest_off_its_site_Å": 0.05, "largest_move_of_a_host_atom_Å": 0.37, "the_cell's_moment_μB": 0, "highest_filled_orbital": {"eV": -0.11, "percent_on_the_guest": 0}, "lowest_empty_orbital": {"eV": 3.4, "percent_on_the_guest": 1}}, "+2": {"is_settled": false, "nearest_atoms_Å": {"O": [1.92, 1.94, 1.97, 1.97, 2.09, 2.09]}, "guest_off_its_site_Å": 0.03, "largest_move_of_a_host_atom_Å": 0.25, "the_cell's_moment_μB": 1, "moment_on_the_guest_μB": 0.74, "highest_filled_orbital": {"eV": 2.38, "percent_on_the_guest": 55}, "lowest_empty_orbital": {"eV": 3.46, "percent_on_the_guest": 1}}}}, "DD-RSH-CAM": {"moments_and_shares": "Hirshfeld's and Voronoi's, in our DFT code", "nearest_atoms_of_the_replaced_atom_Å": {"O": [2.14, 2.14, 2.21, 2.21, 2.22, 2.22]}, "by_charge": {"+3": {"is_settled": false, "nearest_atoms_Å": {"O": [1.85, 1.85, 1.86, 1.86, 2.09, 2.09]}, "guest_off_its_site_Å": 0.02, "largest_move_of_a_host_atom_Å": 0.37, "the_cell's_moment_μB": 0, "highest_filled_orbital": {"eV": -0.12, "percent_on_the_guest": 0}, "lowest_empty_orbital": {"eV": 4.52, "percent_on_the_guest": 1}}, "+2": {"is_settled": false, "nearest_atoms_Å": {"O": [1.91, 1.94, 1.97, 1.97, 2.08, 2.08]}, "guest_off_its_site_Å": 0.01, "largest_move_of_a_host_atom_Å": 0.25, "the_cell's_moment_μB": 1, "moment_on_the_guest_μB": 0.76, "highest_filled_orbital": {"eV": 2.42, "percent_on_the_guest": 56}, "lowest_empty_orbital": {"eV": 4.56, "percent_on_the_guest": 1}}}}}, "structure": {"host": {"relaxed_in": "r²SCAN", "relaxed_by": "our DFT code", "cell": {"a": 10.157}, "sites": [["In", "8a", 0, 0, 0], ["In", "24d", 0.2839, 0, 0.25], ["O", "48e", 0.0954, 0.1401, 0.6322]], "starting_structure": "a measured one from the Crystallography Open Database"}, "defect_in_r²SCAN": {"supercell_vectors_Å": [[0.0, 0.0, -10.157], [0.0, 10.157, 0.0], [10.157, 0.0, 0.0]], "the_16_nearest_atoms_from_the_guest_by_charge_Å": {"+3": [["O", -1.39, -0.83, -0.97], ["O", -1.38, 0.83, 0.97], ["O", 0.58, -1.17, 1.36], ["O", 0.59, 1.17, -1.36], ["O", 1.18, 1.34, 1.11], ["O", 1.17, -1.34, -1.11], ["In", 2.28, 0.04, 2.55], ["In", 2.28, -0.04, -2.55], ["In", -0.29, 2.24, 2.6], ["In", -0.29, -2.24, -2.6], ["In", 2.27, 2.57, -0.3], ["In", 2.27, -2.57, 0.3], ["O", 3.51, -0.97, 1.11], ["O", 3.51, 0.97, -1.11], ["In", -2.89, -0.02, 2.59], ["In", -2.89, 0.02, -2.59]], "+2": [["O", -1.44, -0.83, -0.97], ["O", -1.43, 0.85, 1.0], ["O", 0.68, -1.19, 1.42], ["O", 0.68, 1.19, -1.42], ["O", 1.18, -1.32, -1.11], ["O", 1.18, 1.33, 1.12], ["In", 2.26, -0.01, -2.55], ["In", -0.29, -2.21, -2.57], ["In", -0.3, 2.21, 2.57], ["In", 2.26, 0.02, 2.55], ["In", 2.25, -2.54, 0.32], ["In", 2.25, 2.55, -0.31], ["O", 3.54, -0.97, 1.11], ["O", 3.54, 0.98, -1.11], ["In", -2.87, 0.03, -2.56], ["In", -2.86, -0.02, 2.57]]}}}, "notes": {"on all the methods": ["Charges from +3 to +1 were calculated, in a supercell of 80 atoms whose images lie 10.2 Å apart. There, at one mean-value k-point, away from Γ, VASP relaxed 27 defect structures with PBEsol, and then, with r²SCAN, the best at each charge that the defect held. A relaxation stops, often at its first step in the second functional, once it is predicted to gain under 4 meV more in the first or 8 meV in the second (16 after its first step), and that gain is counted. One that runs out of steps may have up to 50 meV left. The size correction (after Kumagai and Oba) uses a static permittivity of 10.5. Of the structures in PBEsol, 4 began from random distortions on the reported site, at a charge of +3. Where PBEsol left other forms near the best there, the lowest few were relaxed in r²SCAN too. That stage found no clearly lower state that is counted. Each of two sites of In had its own search through the charges. The numbers here are for the site In2, on which the defect costs least in PBEsol at a charge of +3.", "The levels on the other site are only for information, and are from r²SCAN's energies in the first supercell, counted from HSE06's valence-band top. On In1 it costs 0.38 eV more in mid-gap, and has (+3/+2) at 1.86 eV; (+2/+1) not settled; (+1/0) not settled. So a lower state on another site may have been missed.", "Only the nearest neighbours are listed, so longer bonds may be left out.", "An element's sites are numbered in the order in which the structure lists them.", "Every value leaves out spin–orbit coupling, which in r²SCAN hardly changes the host's gap. It is strong in the 5d shell of W, so any level or spin that involves that shell is less sure.", "The host was relaxed with its symmetry kept. On a coarser k-mesh that both codes took, VASP's gap with the supercell's PAW files differs from our DFT code's in HSE06 by +0.003 eV (+0.1%), and in DD-RSH-CAM by −0.003 eV (−0.1%).", "DD-RSH-CAM's share of exact exchange comes from the electronic permittivity in r²SCAN, and wasn't made self-consistent. Fitted to the screening in the random-phase approximation on r²SCAN's bands, its inverse range is 1.40 Å⁻¹.", "The search can still miss a lower structure. In 91 settled defects of a random sample, twelve further random starting structures at each charge that they held lowered the least energy at some Fermi level by over 0.1 eV in 11, in r²SCAN's first supercell. The median of those falls was 0.4 eV (17% of the gap), and the largest 1.9 eV. Counting unstable charges too, 27 of 424 states fell by over 0.1 eV. This record's values include no such further random structures.", "To scale any error here, 0.1 eV is 3.8% of this crystal's gap in HSE06. The tests and other runs of ours that the methods' notes cite mostly used earlier builds of the programs."], "on r²SCAN": ["Its formation energy is below zero at every Fermi level, so either the crystal takes up this defect in bulk, or a competing phase that would limit it isn't listed.", "Aligned by the mean electrostatic potential, HSE06's valence-band top lies 0.75 eV below r²SCAN's, and its conduction-band bottom 0.19 eV above r²SCAN's, whose gap is 1.66 eV with the supercell's settings. Unless it is said below, a deep level stays put while those edges move, so its depth changes by that edge's shift.", "With r²SCAN, VASP also relaxed the states that are stable or nearly so in a larger supercell, of 160 atoms whose images lie 14.4 Å apart, and corrected them likewise. That changed their energies by 0.00 eV at +3 and −0.05 eV at +2 with the electron trapped. The results include those changes, while the structures and the relaxation that follows a capture are the first cell's. Any other charge takes the change of the nearest one that was repeated without a trapped carrier. Counting from the valence-band top, the first cell alone gave (+3/+2) at 2.06 eV; (+2/+1) not settled; (+1/0) not settled.", "At the level (+3/+2) the electron is localised on a single W (one with 6 O neighbours). Its energy is taken from the orbital that it fills, in the distorted cell with that orbital empty, since r²SCAN would spread it out, and moves with the conduction-band bottom from r²SCAN to HSE06. The level (+2/+1) isn't given: a further electron may well be held like the one before it, but this method can't show how deeply. It isn't known whether the defect can turn negative.", "At a charge of +3, it has 6 O at 1.88 to 2.10 Å, where In had 6 O at 2.14 to 2.23 Å. At a charge of +2 the defect has the localised electron. 71% of its orbital is on one W. The W's 6 bonds to O, of 1.88 to 2.10 Å, lengthen by between 0.00 and 0.09 Å.", "Of that relaxation, 0.36 eV is the correction for the cell's size, mostly for the ions' polarisation beyond it. The motion and its forces are only those within the cell. By the forces that set off that motion, the phonons' mean energy is 72 meV, and so the Huang–Rhys factor is 12. That makes the band 0.59 eV wide at half its height in the cold, and 0.62 eV at 300 K. The two states' parabolas cross 0.39 eV up, which is the classical barrier to capture without light. Any error in HSE06's gap passes into these energies. Stiff modes rule the phonons' mean energy, so the Huang–Rhys factor is a lower bound. This isn't the light of a transition within W's own d or f shells, which wasn't calculated. The hole is taken from its band's edge, though by this method it first traps itself in this crystal, by 0.34 eV, which would lower the zero-phonon line by as much. In our tests of an earlier version of this method in GaN, emission peaks were 0.15 to 0.9 eV too low, or 4 to 26% of its gap.", "Where W has a partly filled d or f shell, its levels are less sure, since r²SCAN misplaces such a shell.", "Whether a charge more negative than +1 is stable isn't known, since that turns on an energy that this method can't give.", "These numbers aren't settled, and are only for information. With the Fermi level at the valence-band top, the formation energy came out at −3.19 eV or less at a charge of +1 and −0.61 eV or less at 0. A bound isn't a run's energy, but that of the next charge with a weakly bound carrier added.", "O₂ is taken as no richer than at 1000 K and 1 bar, and all else is at 0 K.", "HSE06 often makes so wide a gap too narrow, by a few tenths of an eV or, in the widest, by over 2 eV, so levels may lie further from one edge or both than is given, and one just inside the true gap may be missed. The edges' error also passes into the formation energies of charged states, and of those with a shallow or localised carrier.", "The chemical potentials rest on energies at 0 K in r²SCAN, by our DFT code, of the elements, the host and any competing phases, each relaxed within its symmetry and searched for lower magnetic states in small cells. Those phases were picked from lists of known and predicted crystals by earlier calculations and learned potentials' estimates, so one may have been missed. Unmeasured cells that seem to be only the host with a little of the guest weren't counted.", "The potentials depend on a compound of which our lists have no measured structure. If it isn't really so stable, the defect would usually cost less."], "on HSE06": ["Our DFT code then relaxed the perfect cell and two of the defect's structures in HSE06, on the same lattice. The perfect cell's atoms hardly moved. The valence-band top and the gap of 2.61 eV are HSE06's by our DFT code for the crystal's own cell, whose atoms were relaxed likewise, but on a k-mesh and with its symmetry kept. That hardly changed the gap.", "At each structure's end our DFT code searched for a lower electronic state, with the net spin free. The atoms were held in that search, so it can miss a state that is lower only once they have moved. For the states that count it found none more than 0.03 eV lower.", "With r²SCAN, VASP also relaxed the states that are stable or nearly so in a larger supercell, of 160 atoms whose images lie 14.4 Å apart, and corrected them likewise. That changed their energies by 0.00 eV at +3 and −0.05 eV at +2. HSE06 wasn't run in that cell, and its energies at those charges are given the same changes. Any other charge takes the change of the nearest one that was repeated without a trapped carrier. Where its own electron is spread and not trapped, that state takes the change of the one without it.", "As the Fermi level rises through the gap, the defect's charge seems to go from +3 to +2, then +1, then 0. (+3/+2) lies 2.41 eV above the valence-band top and 0.19 eV below the conduction-band bottom. (+2/+1) isn't settled: at a charge of +1, a further electron may well be held like the one before it, but this method can't show by how much. (+1/0) isn't settled: at a charge of +1, a further electron may well be held like the one before it, but this method can't show by how much. It isn't known whether the defect can turn negative.", "That study's energy at a charge of +2 isn't plain r²SCAN's, whose self-interaction tends to spread a carrier. The trapped electron's energy is taken from its orbital, as calculated in the same structure without that carrier. Not all of that study's levels are settled.", "At a charge of +3, it has 6 O at 1.86 to 2.10 Å, where In had 6 O at 2.14 to 2.23 Å. At a charge of +2, with one unpaired electron and 74% of the atoms' spin on one W, it has 6 O at 1.92 to 2.09 Å, where In had 6 O at 2.14 to 2.23 Å.", "The defect's own relaxation in HSE06 gained 0.03 eV at +3 and 0.01 eV at +2. With self-interaction taken out, the study in r²SCAN traps an electron 0.60 eV from the conduction-band bottom, at a charge of +2. Methods can differ by half an eV or more on such a carrier, even on one structure.", "At a charge of +2 the defect can capture a hole from the valence-band top, which frees 2.41 eV. The atoms then move, by 1.6 amu^½ Å in mass-weighted distance, and give 0.96 eV to phonons, so the emission peaks at 1.45 eV. Of that relaxation, 0.31 eV is the correction for the cell's size, mostly for the ions' polarisation beyond it. The motion and its forces are only those within the cell. By the forces that set off that motion, the phonons' mean energy is 74 meV, and so the Huang–Rhys factor is 13. That makes the band 0.63 eV wide at half its height in the cold, and 0.67 eV at 300 K. The two states' parabolas cross 0.54 eV up, which is the classical barrier to capture without light. Any error in HSE06's gap passes into these energies. Stiff modes rule the phonons' mean energy, so the Huang–Rhys factor is a lower bound. This isn't the light of a transition within W's own d or f shells, which wasn't calculated. This hybrid's light, as it's calculated here, wasn't checked against measurement.", "Where W has a partly filled d or f shell, its levels are less sure, since its starting structures and spins come from semilocal functionals, and a hybrid too can misplace such a shell.", "HSE06 often makes so wide a gap too narrow, by a few tenths of an eV or, in the widest, by over 2 eV, so levels may lie further from one edge or both than is given, and one just inside the true gap may be missed."], "on DD-RSH-CAM": ["Our DFT code then relaxed the perfect cell and two of the defect's structures in DD-RSH-CAM, on the same lattice. The perfect cell's atoms moved by up to 0.01 Å, which gained 0.03 eV, and the defect's structures were given the same moves beforehand. The valence-band top and the gap of 3.68 eV are DD-RSH-CAM's by our DFT code for the crystal's own cell, whose atoms were relaxed likewise, but on a k-mesh and with its symmetry kept. That hardly changed the gap. DD-RSH-CAM's share of exact exchange falls from 100% at short range to 23% at long range, which is the inverse of the crystal's electronic permittivity, and is half way between at 0.3 Å.", "At each structure's end our DFT code searched for a lower electronic state, with the net spin free. The atoms were held in that search, so it can miss a state that is lower only once they have moved. For the states that count it found none more than 0.03 eV lower.", "With r²SCAN, VASP also relaxed the states that are stable or nearly so in a larger supercell, of 160 atoms whose images lie 14.4 Å apart, and corrected them likewise. That changed their energies by 0.00 eV at +3 and −0.05 eV at +2. DD-RSH-CAM wasn't run in that cell, and its energies at those charges are given the same changes. Any other charge takes the change of the nearest one that was repeated without a trapped carrier. Where its own electron is spread and not trapped, that state takes the change of the one without it.", "As the Fermi level rises through the gap, the defect's charge seems to go from +3 to +2, then +1, then 0. (+3/+2) lies 3.14 eV above the valence-band top and 0.53 eV below the conduction-band bottom. (+2/+1) isn't settled: at a charge of +1, a further electron may well be held like the one before it, but this method can't show by how much. (+1/0) isn't settled: at a charge of +1, a further electron may well be held like the one before it, but this method can't show by how much. It isn't known whether the defect can turn negative.", "That puts (+3/+2) 0.60 eV below HSE06's conduction-band bottom. That study's energy at a charge of +2 isn't plain r²SCAN's, whose self-interaction tends to spread a carrier. The trapped electron's energy is taken from its orbital, as calculated in the same structure without that carrier. Not all of that study's levels are settled.", "At a charge of +3, it has 6 O at 1.85 to 2.09 Å, where In had 6 O at 2.14 to 2.22 Å. At a charge of +2, with one unpaired electron and 77% of the atoms' spin on one W, it has 6 O at 1.91 to 2.08 Å, where In had 6 O at 2.14 to 2.22 Å.", "The defect's own relaxation in DD-RSH-CAM gained 0.09 eV at +3 and 0.02 eV at +2. With self-interaction taken out, the study in r²SCAN traps an electron 0.60 eV from the conduction-band bottom, at a charge of +2. Methods can differ by half an eV or more on such a carrier, even on one structure.", "At a charge of +2 the defect can capture a hole from the valence-band top, which frees 3.14 eV. The atoms then move, by 1.9 amu^½ Å in mass-weighted distance, and give 1.10 eV to phonons, so the emission peaks at 2.04 eV. Of that relaxation, 0.36 eV is the correction for the cell's size, mostly for the ions' polarisation beyond it. The motion and its forces are only those within the cell. By the forces that set off that motion, the phonons' mean energy is 76 meV, and so the Huang–Rhys factor is 14. That makes the band 0.68 eV wide at half its height in the cold, and 0.72 eV at 300 K. The two states' parabolas cross 0.94 eV up, which is the classical barrier to capture without light. Any error in DD-RSH-CAM's gap passes into these energies. Stiff modes rule the phonons' mean energy, so the Huang–Rhys factor is a lower bound. This isn't the light of a transition within W's own d or f shells, which wasn't calculated. This hybrid's light, as it's calculated here, wasn't checked against measurement.", "Where W has a partly filled d or f shell, its levels are less sure, since its starting structures and spins come from semilocal functionals, and a hybrid too can misplace such a shell.", "In our tests on oxides of Zn, Cd or main-group metals, DD-RSH-CAM's gap was usually wider than the measured one, in nine of them by 0.7 eV on average. So this gap may be too wide, and levels may lie nearer one edge or both than is given."]}, "run_times": ["HSE06 single point, with a search for lower states, in our DFT code (80 atoms): 14 s on one H100.", "HSE06 relaxation, with a search for lower states, in our DFT code, 2 runs (80 atoms): 13 to 26 s each on one H200.", "HSE06 band edges of the host in our DFT code (40 atoms): 54 s on 16 vCPUs (AMD EPYC).", "HSE06 relaxation of the host's own cell in our DFT code (40 atoms): 105 s on 8 vCPUs (AMD EPYC).", "HSE06 band edges of the host in our DFT code (40 atoms): 225 s on 8 vCPUs (Intel Xeon).", "HSE06 relaxation, with a search for lower states, in our DFT code (80 atoms): 31 s on one H100.", "DD-RSH-CAM single point, with a search for lower states, in our DFT code (80 atoms): 454 s on 8 vCPUs (AMD EPYC).", "DD-RSH-CAM relaxation, with a search for lower states, in our DFT code (80 atoms): 398 s on 8 vCPUs (AMD EPYC).", "DD-RSH-CAM band edges of the host in our DFT code (40 atoms): 102 s on 16 vCPUs (AMD EPYC).", "DD-RSH-CAM relaxation of the host's own cell in our DFT code (40 atoms): 226 s on 8 vCPUs (Intel Xeon).", "DD-RSH-CAM band edges of the host in our DFT code (40 atoms): 318 s on 8 vCPUs (AMD EPYC).", "DD-RSH-CAM relaxation, with a search for lower states, in our DFT code, 2 runs (80 atoms): 28 to 49 s each on one H100.", "HSE06 single point, with a search for lower states, in our DFT code (80 atoms): 10 s on one H200.", "DD-RSH-CAM single point, with a search for lower states, in our DFT code (80 atoms): 14 s on one H100.", "HSE06 single point of a reference in our DFT code, 2 runs (1 atoms): 19 to 26 s each on 8 vCPUs (AMD EPYC).", "r²SCAN single point, with a search for lower states, in our DFT code, 3 runs (80 atoms): 42 to 54 s each on 8 vCPUs (AMD EPYC).", "r²SCAN single point of a reference in our DFT code, 2 runs (1 atoms): 4 s each on 8 vCPUs (AMD EPYC)."]}